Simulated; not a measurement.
{"formula": "Mg5Rh2ZnIn2", "space_group": "P4/mbm", "property": "orbital make-up of the electronic states", "method": {"name": "r²SCAN, with Löwdin's projections of the states", "program": "our DFT code", "known_error": "In our tests on 61 crystals, our DFT code and VASP agreed within 0.05 eV on a centre and 1 point on a share nine times in ten, but another choice of orbitals often changes a share by 10 to 60% of itself, and typically moves a centre by 0.1 eV, or by 0.3 for an early metal's d and 0.7 for a metal's p."}, "notes": ["Our DFT code projects the states on free atoms' orbitals, made orthogonal by Löwdin's method, and our own script averages over energy, so counts and shares are approximate.", "A shell's centre is the mean energy of the middle 80% of its filled states, over all its element's atoms, and its marks are the means around their 10% and 90% points. Its count includes its share of the bonds, so a formally empty shell has one too.", "In our tests against measurement (in arXiv:1505.05245 and arXiv:2007.11150), r²SCAN put the d states of Zn and Cd 1.6 to 3.2 eV too high.", "Energies are from the Fermi level, and states are counted down to −12 eV, or −17 for Zn 3d, In 5s and In 5p. A shell may have gaps between its marks, so its centre is a mean and needn't be a level. Weight in a distant band can pull a mark far out, and the centre too.", "Densities of states are of both spins, and are converged to about 5%, except beside narrow peaks and in dips. Those at the Fermi level are averaged over about 0.1 eV, so beside a steep edge they take in its tail.", "These states are calculated without spin–orbit coupling, which would split In 5p."], "caution": "Some of these results are doubtful; see the notes after them.", "structure": {"cell": {"a": 9.572, "c": 4.122}, "sites": [["Mg", "2c", 0, 0.5, 0.5], ["Mg", "8j", 0.0791, 0.2045, 0.5], ["Rh", "4g", 0.3799, 0.8799, 0], ["Zn", "2a", 0, 0, 0], ["In", "4g", 0.1718, 0.6718, 0]], "relaxed_in": "r²SCAN", "starting_structure": "a calculated one from the Alexandria database"}, "values": {"filled_shells": {"Rh 4d": {"electrons_per_atom": 8.8, "centre_eV": -2.41, "lower_mark_eV": -3.7, "upper_mark_eV": -1.3}, "Zn 3d": {"electrons_per_atom": 10.0, "centre_eV": -7.51, "lower_mark_eV": -7.6, "upper_mark_eV": -7.4}, "In 5s": {"electrons_per_atom": 1.5, "centre_eV": -5.86, "lower_mark_eV": -7.8, "upper_mark_eV": -2.4}, "In 5p": {"electrons_per_atom": 2.9, "centre_eV": -2.84, "lower_mark_eV": -5.7, "upper_mark_eV": -0.6}}, "states_at_the_fermi_level_per_eV_per_atom": 0.41, "mean_states_per_eV_per_atom_in_ranges_from_the_fermi_level": {"−1.5 to 0 eV": 0.39, "−0.3 to 0 eV": 0.33, "0 to 0.3 eV": 0.41, "0 to 1.5 eV": 0.37}, "shares_at_the_fermi_level_percent": {"In 5p": 29, "Rh 4d": 26, "In 5s": 4, "the rest": 40}, "states_at_the_fermi_level_per_eV_per_atom_of_its_element": {"Rh 4d": 0.54, "Zn 3d": 0.005, "In 5s": 0.087, "In 5p": 0.6}}, "ground_state": {"method": "r²SCAN", "program": "our DFT code", "energy_above_hull_meV_per_atom": 114, "magnetic_order": "none"}, "notes_on_the_results": {"notes": ["Within 1.5 eV of the Fermi level the density of states, per eV and atom and averaged over about 0.1 eV, is highest (0.54) at the lower end of that range. Within 1.5 eV of the Fermi level it is lowest (0.26) at −0.30 eV.", "The rest of the states lies in shells that aren't named, such as most elements' outer s, or in no orbital, as between the atoms. At the Fermi level it is so large that the named shells are a poor description. Most metals' empty p shells aren't projected on, so their neighbours' counts and shares take in part of that weight."]}, "run_times": {"this_property": ["Our DFT code, r²SCAN single point with density of states (20 atoms, 144 k-points, 784-point k-mesh for the density of states): 46 s on 16 vCPUs (Intel Xeon)."]}}